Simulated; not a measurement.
{"formula": "C11H17NO", "space_group": "C2", "property": "refractive index and optical absorption", "method": {"name": "r²SCAN+rVV10 by independent particles, moved to HSE06's gap, without excitons, local fields, phonons or spin–orbit coupling", "program": "dft", "known_error": "In our tests on three crystals of molecules or rare-gas atoms the refractive index was 6 to 9% too high, partly because their relaxed cells are denser than the measured ones."}, "notes": ["Local fields, which are strong in a molecule or a molecular ion, would lower the index most along its bonds, and can halve the birefringence, though they hardly changed a carbonate's.", "The onsets rest on HSE06's gap, which is too narrow in such crystals, and leave out excitons, which lower a real edge and so take back much of that error, or reverse it. In our two tests, that gap lay 0.3 and 0.4 eV above the measured edge of absorption.", "Coordinates of k are in the reciprocal axes of the conventional cell.", "The remaining notes are on the crystal's structure and ground state.", "In a crystal of molecules, the gap in r²SCAN+rVV10 was typically 35 to 45% narrower than by G₀W₀ in our tests."], "structure": {"cell": {"a": 16.202, "b": 5.903, "c": 11.077, "beta": 111.15}, "sites": [["C", "4c", 0.0725, 0, 0.3614], ["C", "4c", 0.0869, 0.6193, 0.4375], ["C", "4c", 0.0936, 0.619, 0.1761], ["C", "4c", 0.117, 0.3113, 0.8587], ["C", "4c", 0.1223, 0.1255, 0.9386], ["C", "4c", 0.1572, 0.3042, 0.7671], ["C", "4c", 0.1625, 0.7409, 0.2893], ["C", "4c", 0.1676, 0.9327, 0.9254], ["C", "4c", 0.2027, 0.111, 0.7532], ["C", "4c", 0.2067, 0.9249, 0.8324], ["C", "4c", 0.2504, 0.6082, 0.343], ["H", "4c", 0.0088, 0.9644, 0.2837], ["H", "4c", 0.0216, 0.5772, 0.3652], ["H", "4c", 0.0328, 0.7185, 0.137], ["H", "4c", 0.0584, 0.0524, 0.4467], ["H", "4c", 0.0773, 0.6753, 0.5255], ["H", "4c", 0.0775, 0.4535, 0.2055], ["H", "4c", 0.0821, 0.4628, 0.8681], ["H", "4c", 0.0918, 0.132, 1.0112], ["H", "4c", 0.1056, 0.1392, 0.3326], ["H", "4c", 0.1187, 0.5911, 0.0983], ["H", "4c", 0.1281, 0.4686, 0.4583], ["H", "4c", 0.1538, 0.4509, 0.7063], ["H", "4c", 0.1742, 0.7882, 0.9886], ["H", "4c", 0.179, 0.9031, 0.2554], ["H", "4c", 0.2082, 0.1999, 0.5701], ["H", "4c", 0.2165, 0.8521, 0.537], ["H", "4c", 0.2419, 0.7747, 0.8219], ["O", "4c", 0.2358, 0.3849, 0.3769], ["N", "4c", 0.1308, 0.8022, 0.395]], "relaxed_in": "r²SCAN+rVV10", "starting_structure": "a measured one from the Crystallography Open Database"}, "values": {"refractive_index_at_long_wavelengths": 1.66, "electronic_permittivity": 2.75, "refractive_index_at_589_nm": 1.68, "refractive_index_at_589_nm_by_polarisation": {"at 47° from a": 1.58, "along b": 1.71, "at 25° from c": 1.76}, "birefringence_at_long_wavelengths": 0.159, "birefringence_at_589_nm": 0.177, "abbe_number": 36, "onset_of_direct_absorption_at_1_per_μm_eV": 5.2, "onset_above_band_gap_eV": 0.16, "onset_of_direct_absorption_at_10_per_μm_eV": 5.81, "direct_absorption_at_589_nm_per_μm": 0, "efficiency_of_an_ideal_solar_cell_0.5_μm_thick_by_direct_absorption_percent": 0.0}, "ground_state": {"method": "r²SCAN+rVV10", "program": "dft", "energy_above_hull_meV_per_atom": 135, "magnetic_order": "none"}, "notes_on_the_results": {"notes": ["Every transition is moved up by 1.05 eV, which makes the least direct gap 5.06 eV, as in HSE06. That is also its band gap, to within 0.02 eV.", "The transition across r²SCAN+rVV10's least direct gap, at the zone-boundary point k = (0, 0, 0.5), is forbidden or nearly so: its Kane energy 2|p|²/m is under 0.01 eV. The first transition at that point whose mean Kane energy is 1 eV or more lies 0.78 eV higher.", "The polarisations' onsets lie close together: their spread, from where one reaches 1 per μm to where all do, is 0.03 eV.", "Up to 12 eV, the mean ε₂, smoothed by 0.1 eV, has a peak of 5.7 at 6.4 eV.", "The remaining notes are on the crystal's structure and ground state.", "Its volume ends 7% smaller than in the measured structure from which it began. The calculation leaves out thermal and zero-point expansion."]}, "run_times": {"this_property": ["HSE06 single point with band energies (60 atoms, 15 k-points, bands at 6 k-points): 36 s on 16 vCPUs (AMD EPYC).", "r²SCAN+rVV10 single point with independent-particle optics (60 atoms, 36 k-points, 202 bands, k·p interpolation between the k-points): 37 s on 16 vCPUs (AMD EPYC).", "r²SCAN+rVV10 single point with independent-particle optics (60 atoms, 36 k-points, 1 k-point for the optics, 86 empty bands): 28 s on 16 vCPUs (AMD EPYC).", "Together these used 27 vCPU-minutes."]}}